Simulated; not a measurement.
{"formula": "K2Ce2VS6", "space_group": "C2/m", "property": "Bader charges", "method": {"name": "r²SCAN+rVV10, with Bader's analysis of the density", "program": "our DFT code", "known_error": "In our tests on over 100 crystals, our DFT code's and VASP's mean charges of an element differed by 0.01 e in the median, and by about 0.3 e at most, in perchlorates, where our DFT code's match a calculation with all the electrons."}, "notes": ["A Bader charge is not an oxidation state: in a salt it's usually smaller, and in an alloy it also counts how the atoms share the space.", "Our own script averages the atoms' charges, and gives any maximum of the density on a bond between two like atoms of a non-metal or metalloid to those atoms.", "The remaining notes are on the crystal's structure and ground state.", "r²SCAN leaves the 4f electron of trivalent Ce at the Fermi level, which can make an insulator a metal. A partly filled 4f shell has several states in r²SCAN, and a calculation can end in one that is up to 0.1 eV per atom above the lowest.", "Beside the open 4f shell of trivalent Ce, Eu or Yb, the gap in r²SCAN+rVV10 usually opens at the 4f levels, and was 4 to 8 times too narrow in our tests on five oxides.", "r²SCAN+rVV10 can choose the wrong magnetic order, or give one to a crystal that really has none."], "caution": "The crystal's structure or ground state is in some doubt; see the notes after the results.", "structure": {"cell": {"a": 6.79, "b": 11.581, "c": 7.767, "beta": 107.14}, "sites": [["K", "4g", 0, 0.1703, 0], ["Ce", "4h", 0, 0.3336, 0.5], ["V", "2c", 0, 0, 0.5], ["S", "4i", 0.2413, 0, 0.3059], ["S", "8j", 0.2229, 0.1563, 0.696]], "relaxed_in": "r²SCAN+rVV10", "starting_structure": "a calculated one from the Alexandria database"}, "values": {"mean_charges_e": {"K": 0.82, "Ce": 1.94, "V": 1.47, "S": -1.17}, "mean_basin_volumes_Å3": {"K": 21.8, "Ce": 18.5, "V": 11.0, "S": 32.1}}, "ground_state": {"method": "r²SCAN+rVV10", "program": "our DFT code", "energy_above_hull_meV_per_atom": 95, "magnetic_order": "ferromagnetic", "kind_of_order_is_decided_in_this_method": false}, "notes_on_the_results": {"notes": ["The basins leave out 3% of the cell, where the density is under 0.001 electrons per bohr³.", "The remaining notes are on the crystal's structure and ground state.", "The magnetic order is undecided, since the lowest states are too close to rank with confidence."]}, "run_times": {"this_property": ["Our DFT code, r²SCAN+rVV10 single point with Bader charges (11 atoms, 192 k-points, spin-polarised): 84 s on 16 vCPUs (Intel Xeon)."]}}